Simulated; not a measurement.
{"material": "Re₂P on c-BN(001)", "family": "contacts to nitride semiconductors", "design": {"semiconductor": "c-BN", "face": "(001)", "contact": "Re2P"}, "name": "Re₂P on c-BN(001)", "semiconductor": "c-BN", "semiconductor_face": "(001)", "contact": "Re2P", "contact_structure": "relaxed from COD 9009204", "contact_space_group": "Pnma", "spin": "none, so any magnetic order is left out", "terminating_element": null, "segregated_element": null, "method": "Periodic cells of alternating semiconductor and contact, each with two interfaces and its own orientation of the contact, which takes the strain. The learned potential PET-MAD chose each cell's endings and arrangement. Our DFT code then relaxed all but the semiconductor's middle in r²SCAN (PAW, 480 eV). A barrier joins r²SCAN's Fermi level to the bulk's HSE06 band edges through the electrostatic potential in that middle, with spin–orbit coupling in the valence edge. It and the interface energy are means of the cell's two interfaces. The interface energy is against the bulk semiconductor and the strained contact, whose strain energy is the learned potential's, at the chemical potentials given, which are in the middle of any range that is left free, and against the pure element for any added atoms. That with no reservoir has each cell at the potentials that favour it least, of those that the two crystals allow. A relaxation has settled once its forces are under 0.12 eV/Å and the next step promises under 0.03 eV, or once they are under 0.35 eV/Å and two steps have gained under 0.03 eV.", "check_against_measurements": {"summary": "This method failed its comparison with measurements on such contacts. Against published electron barriers of 13 contacts on GaN and AlN, it was 1.16 eV off (root mean square), though studies of n-type and p-type layers differ by more than that among themselves. Within one study, the difference between two contacts was 1.00 eV off, which is worse than the 0.42 eV of predicting none. AlGaN₂, BN, most compounds and interface energies are unchecked. That comparison came before the search was made to favour stoichiometric faces, and a rerun of most of its cases was still worse than predicting none. The calculated gaps of GaN and AlN are 3.15 and 5.61 eV, against a measured 3.43 (Liu et al., MRS Proceedings) and 6.02 (Physical Review B 82, 075208, 2010). So these values are this method's, and aren't known to be a real contact's.", "properties": {}}, "notes": ["with one cell, the barrier is that of the arrangement found, and another search could give a different one", "every interface is clean and at 0 K; the search lets the outer 3 to 4 Å of each crystal mix, which for a reactive metal can take up most or all of the contact, as that may be only 11 Å thick", "the search is short and can miss the lowest arrangement, and the barriers have no image lowering or band bending", "the k-mesh is shifted to leave out the zone's centre, so states at a band's very edge aren't sampled; a negative barrier means that the Fermi level lies in the band, and its size is rough", "VASP supplied the band edges' small steps from the k-mesh to the true extrema, and the spin–orbit shift", "in choosing the cells, any more or less N than a stoichiometric face has was priced at whichever end of the semiconductor's range of chemical potentials favours it least"], "electron_barrier_eV": 2.85, "hole_barrier_eV": 2.93, "hse06_band_gap_eV": 5.78, "interface_energy_J_per_m2": 4.78, "interface_energy_with_no_reservoir_J_per_m2": 5.33, "values_are": "means over the cells", "cells_without_a_result": 0, "barrier_standard_error_eV": 0.27, "barrier_standard_error_is": "from the 0.27 eV by which such a contact's cells usually scatter", "chemical_potentials_against_the_elements_eV": {"B": -1.32, "N": -1.32, "Re": -0.23, "P": -0.46}, "cells": [{"contact_face": "(001)", "contact_strains_percent": [3.4, -3.0], "area_angstrom2": 32.6, "formula": "B55N54P16Re28", "electron_barrier_eV": 2.85, "hole_barrier_eV": 2.93, "interface_energy_J_per_m2": 4.78, "rough_electron_barriers_at_the_semiconductors_upper_and_lower_faces_from_the_field_in_its_middle_eV": [3.03, 2.67], "k_mesh": [6, 6, 1], "largest_force_eV_per_angstrom": 0.27, "relaxation_settled": true, "thickest_mixed_layer_angstrom": 0.0, "contact_atoms": 44, "contact_atoms_over_3.6_angstrom_from_the_semiconductors": 29, "structure_from_the_learned_potential": {"lattice_angstrom": [[2.555, 5.11, 0.0], [-5.11, 2.555, 0.0], [1.825, 0.3, 38.887]], "species": ["Re", "Re", "P", "P", "Re", "Re", "Re", "Re", "P", "P", "N", "N", "B", "B", "B", "B", "B", "N", "N", "N", "N", "N", "B", "B", "B", "B", "B", "N", "N", "N", "N", "N", "B", "B", "B", "B", "B", "N", "N", "N", "N", "N", "B", "B", "B", "B", "B", "N", "N", "N", "N", "N", "B", "B", "B", "B", "B", "N", "N", "N", "N", "N", "B", "B", "B", "B", "B", "N", "N", "N", "N", "N", "B", "B", "B", "B", "B", "N", "N", "N", "N", "N", "B", "B", "B", "B", "B", "N", "N", "N", "N", "N", "B", "B", "B", "B", "B", "N", "N", "N", "N", "N", "B", "B", "B", "B", "B", "N", "N", "N", "N", "N", "B", "B", "B", "B", "B", "N", "N", "P", "P", "Re", "Re", "Re", "Re", "P", "P", "Re", "Re", "Re", "Re", "P", "P", "Re", "Re", "Re", "Re", "P", "P", "Re", "Re", "Re", "Re", "P", "P", "Re", "Re", "Re", "Re", "P", "P", "Re", "Re"], "cartesian_positions_angstrom": [[-0.239, 1.427, -14.128], [-2.763, 2.725, -14.126], [-2.154, 7.228, -12.862], [0.46, 5.922, -12.819], [-3.225, 5.078, -12.733], [-0.608, 3.771, -12.64], [-2.84, 2.603, -11.48], [-0.205, 1.38, -11.121], [-1.754, 4.926, -11.011], [0.766, 3.408, -10.827], [-1.11, 6.257, -10.242], [-2.314, 3.879, -9.804], [-3.779, 3.87, -9.13], [-1.029, 1.292, -9.064], [0.766, 3.853, -8.961], [-1.23, 6.364, -8.87], [-1.099, 3.82, -8.847], [1.246, 5.14, -8.196], [-3.811, 2.561, -8.157], [1.235, 2.562, -8.141], [-1.246, 2.497, -8.087], [-1.286, 5.14, -8.016], [-5.115, 2.551, -7.231], [-2.594, 5.128, -7.198], [-2.533, 2.546, -7.198], [0.012, 2.519, -7.174], [0.004, 5.15, -7.165], [-2.573, 6.4, -6.32], [-2.562, 3.83, -6.326], [0.009, 3.837, -6.316], [0.003, 1.254, -6.306], [-2.549, 1.292, -6.288], [-1.278, 3.837, -5.411], [-3.829, 3.818, -5.403], [1.273, 3.837, -5.402], [-1.272, 1.277, -5.39], [-1.286, 6.394, -5.402], [-1.288, 5.114, -4.516], [-1.275, 2.558, -4.513], [1.279, 2.551, -4.516], [-3.83, 2.55, -4.505], [1.274, 5.11, -4.504], [-0.005, 5.112, -3.608], [-2.551, 2.554, -3.605], [-2.559, 5.11, -3.608], [0.0, 0.0, -3.605], [0.001, 2.555, -3.61], [0.0, 6.387, -2.71], [-2.555, 3.832, -2.71], [-2.555, 6.387, -2.71], [0.0, 1.278, -2.71], [0.0, 3.832, -2.71], [1.278, 3.832, -1.807], [-1.278, 1.278, -1.807], [-1.278, 3.832, -1.807], [-1.278, 6.387, -1.807], [-3.832, 3.832, -1.807], [1.278, 5.11, -0.903], [-1.278, 2.555, -0.903], [-1.278, 5.11, -0.903], [-3.832, 2.555, -0.903], [-3.832, 5.11, -0.903], [-2.555, 5.11, 0.0], [0.0, 0.0, 0.0], [0.0, 2.555, 0.0], [0.0, 5.11, 0.0], [-2.555, 2.555, 0.0], [-2.555, 6.387, 0.903], [0.0, 1.278, 0.903], [0.0, 3.832, 0.903], [0.0, 6.387, 0.903], [-2.555, 3.832, 0.903], [-1.278, 3.832, 1.807], [-1.278, 6.387, 1.807], [-3.832, 3.832, 1.807], [1.278, 3.832, 1.807], [-1.278, 1.278, 1.807], [-1.278, 5.11, 2.71], [-3.832, 2.555, 2.71], [-3.832, 5.11, 2.71], [1.278, 5.11, 2.71], [-1.278, 2.555, 2.71], [0.002, 2.546, 3.612], [0.0, 5.109, 3.61], [-2.554, 2.555, 3.605], [-2.554, 5.109, 3.608], [-0.001, 0.003, 3.613], [-2.557, 1.28, 4.511], [-0.0, 3.826, 4.513], [-0.008, 1.273, 4.529], [-2.56, 3.832, 4.509], [-2.552, 6.388, 4.517], [-1.28, 3.824, 5.397], [-1.269, 6.395, 5.408], [-1.292, 1.277, 5.42], [1.278, 3.831, 5.417], [-3.833, 3.83, 5.421], [-1.261, 5.102, 6.288], [-1.292, 2.556, 6.319], [1.28, 5.112, 6.33], [1.271, 2.55, 6.331], [-3.816, 2.557, 6.336], [-2.527, 5.099, 7.162], [0.004, 5.082, 7.196], [-5.088, 2.567, 7.214], [-0.052, 2.556, 7.221], [-2.543, 2.57, 7.253], [-2.516, 6.376, 8.04], [-0.052, 3.825, 8.119], [-2.531, 1.269, 8.161], [0.004, 1.294, 8.163], [-2.539, 3.869, 8.162], [-1.284, 6.209, 8.854], [1.274, 3.594, 8.913], [-3.814, 4.318, 8.988], [-1.232, 1.028, 9.095], [-1.302, 3.946, 9.113], [1.4, 4.773, 9.864], [-1.321, 5.264, 9.932], [-1.244, 2.466, 10.578], [-3.858, 3.621, 10.781], [-2.222, 6.713, 11.261], [0.193, 5.513, 11.372], [-2.648, 2.76, 12.547], [-0.134, 1.58, 12.556], [0.966, 3.684, 12.747], [-1.592, 4.881, 12.898], [-2.231, 6.872, 14.005], [0.338, 5.582, 14.066], [-0.943, 3.056, 14.782], [-3.506, 4.318, 14.772], [-0.336, 1.079, 15.857], [-2.887, 2.362, 15.857], [1.159, 4.044, 16.256], [-1.407, 5.337, 16.259], [-1.016, 2.902, 17.536], [-3.571, 4.18, 17.54], [0.469, 5.879, 17.934], [-2.084, 7.156, 17.936], [1.085, 3.914, 19.029], [-1.47, 5.19, 19.028], [-0.193, 1.353, 19.763], [-2.748, 2.63, 19.767], [-0.808, 3.317, 20.861], [-3.359, 4.605, 20.85], [0.258, 5.449, 21.266], [-2.292, 6.738, 21.248], [-0.121, 1.497, 22.535], [-2.682, 2.773, 22.543], [0.931, 3.632, 22.955], [-1.604, 4.906, 22.954], [0.344, 5.614, 24.019], [-2.23, 6.879, 23.996]]}, "structure_relaxed_in_r2scan": {"lattice_angstrom": [[2.555, 5.11, 0.0], [-5.11, 2.555, 0.0], [1.798, 0.291, 38.943]], "species": ["Re", "Re", "P", "P", "Re", "Re", "Re", "Re", "P", "P", "N", "N", "B", "B", "B", "B", "B", "N", "N", "N", "N", "N", "B", "B", "B", "B", "B", "N", "N", "N", "N", "N", "B", "B", "B", "B", "B", "N", "N", "N", "N", "N", "B", "B", "B", "B", "B", "N", "N", "N", "N", "N", "B", "B", "B", "B", "B", "N", "N", "N", "N", "N", "B", "B", "B", "B", "B", "N", "N", "N", "N", "N", "B", "B", "B", "B", "B", "N", "N", "N", "N", "N", "B", "B", "B", "B", "B", "N", "N", "N", "N", "N", "B", "B", "B", "B", "B", "N", "N", "N", "N", "N", "B", "B", "B", "B", "B", "N", "N", "N", "N", "N", "B", "B", "B", "B", "B", "N", "N", "P", "P", "Re", "Re", "Re", "Re", "P", "P", "Re", "Re", "Re", "Re", "P", "P", "Re", "Re", "Re", "Re", "P", "P", "Re", "Re", "Re", "Re", "P", "P", "Re", "Re", "Re", "Re", "P", "P", "Re", "Re"], "cartesian_positions_angstrom": [[-0.236, 1.394, -14.157], [-2.75, 2.707, -14.185], [-2.119, 7.21, -12.912], [0.46, 5.931, -12.84], [-3.195, 5.056, -12.783], [-0.616, 3.784, -12.681], [-2.827, 2.603, -11.505], [-0.198, 1.393, -11.106], [-1.771, 4.916, -11.014], [0.777, 3.427, -10.852], [-1.166, 6.268, -10.261], [-2.311, 3.874, -9.813], [-3.737, 3.865, -9.138], [-1.054, 1.307, -9.089], [0.833, 3.846, -8.986], [-1.254, 6.359, -8.891], [-1.092, 3.81, -8.857], [1.253, 5.14, -8.206], [-3.804, 2.556, -8.175], [1.25, 2.559, -8.15], [-1.25, 2.504, -8.086], [-1.281, 5.136, -8.033], [-5.105, 2.551, -7.259], [-2.589, 5.123, -7.219], [-2.539, 2.542, -7.217], [0.017, 2.516, -7.203], [0.01, 5.152, -7.192], [-2.572, 6.401, -6.334], [-2.554, 3.83, -6.326], [0.013, 3.838, -6.324], [0.003, 1.254, -6.316], [-2.551, 1.286, -6.295], [-1.269, 3.833, -5.422], [-3.827, 3.817, -5.42], [1.274, 3.839, -5.418], [-1.274, 1.273, -5.405], [-1.286, 6.397, -5.416], [-1.28, 5.113, -4.519], [-1.273, 2.554, -4.51], [1.285, 2.552, -4.522], [-3.834, 2.555, -4.505], [1.274, 5.108, -4.505], [-0.002, 5.11, -3.608], [-2.554, 2.555, -3.607], [-2.554, 5.109, -3.612], [-0.003, -0.001, -3.606], [0.008, 2.556, -3.614], [0.0, 6.387, -2.71], [-2.555, 3.832, -2.71], [-2.555, 6.387, -2.71], [0.0, 1.278, -2.71], [0.0, 3.832, -2.71], [1.278, 3.832, -1.807], [-1.278, 1.278, -1.807], [-1.278, 3.832, -1.807], [-1.278, 6.387, -1.807], [-3.832, 3.832, -1.807], [1.278, 5.11, -0.903], [-1.278, 2.555, -0.903], [-1.278, 5.11, -0.903], [-3.832, 2.555, -0.903], [-3.832, 5.11, -0.903], [-2.555, 5.11, 0.0], [0.0, 0.0, 0.0], [0.0, 2.555, 0.0], [0.0, 5.11, 0.0], [-2.555, 2.555, 0.0], [-2.555, 6.387, 0.903], [0.0, 1.278, 0.903], [0.0, 3.832, 0.903], [0.0, 6.387, 0.903], [-2.555, 3.832, 0.903], [-1.278, 3.832, 1.807], [-1.278, 6.387, 1.807], [-3.832, 3.832, 1.807], [1.278, 3.832, 1.807], [-1.278, 1.278, 1.807], [-1.278, 5.11, 2.71], [-3.832, 2.555, 2.71], [-3.832, 5.11, 2.71], [1.278, 5.11, 2.71], [-1.278, 2.555, 2.71], [0.002, 2.55, 3.612], [-0.0, 5.106, 3.611], [-2.556, 2.556, 3.61], [-2.555, 5.11, 3.611], [-0.001, 0.001, 3.614], [-2.554, 1.278, 4.505], [-0.004, 3.825, 4.512], [-0.004, 1.274, 4.515], [-2.566, 3.833, 4.509], [-2.558, 6.39, 4.514], [-1.285, 3.829, 5.406], [-1.271, 6.394, 5.408], [-1.287, 1.272, 5.418], [1.274, 3.828, 5.42], [-3.839, 3.828, 5.423], [-1.264, 5.11, 6.292], [-1.302, 2.55, 6.316], [1.274, 5.113, 6.332], [1.26, 2.544, 6.318], [-3.82, 2.559, 6.338], [-2.531, 5.095, 7.169], [-0.006, 5.094, 7.222], [-5.09, 2.564, 7.233], [-0.066, 2.551, 7.23], [-2.551, 2.567, 7.272], [-2.53, 6.363, 8.031], [-0.054, 3.824, 8.109], [-2.548, 1.276, 8.176], [-0.023, 1.292, 8.171], [-2.55, 3.862, 8.163], [-1.306, 6.259, 8.919], [1.269, 3.58, 8.889], [-3.833, 4.3, 8.964], [-1.262, 1.029, 9.101], [-1.292, 3.94, 9.101], [1.396, 4.763, 9.836], [-1.304, 5.226, 9.924], [-1.241, 2.473, 10.586], [-3.878, 3.616, 10.741], [-2.248, 6.718, 11.194], [0.232, 5.456, 11.362], [-2.672, 2.769, 12.512], [-0.116, 1.561, 12.583], [0.934, 3.68, 12.84], [-1.566, 4.876, 12.854], [-2.24, 6.839, 14.006], [0.352, 5.614, 14.069], [-0.926, 3.08, 14.76], [-3.5, 4.349, 14.771], [-0.329, 1.096, 15.873], [-2.881, 2.38, 15.854], [1.164, 4.062, 16.263], [-1.391, 5.375, 16.289], [-1.017, 2.92, 17.522], [-3.566, 4.198, 17.526], [0.47, 5.901, 17.967], [-2.077, 7.161, 17.947], [1.08, 3.915, 19.042], [-1.477, 5.183, 19.056], [-0.191, 1.36, 19.744], [-2.755, 2.635, 19.752], [-0.806, 3.333, 20.861], [-3.363, 4.608, 20.884], [0.265, 5.467, 21.283], [-2.289, 6.761, 21.275], [-0.103, 1.524, 22.516], [-2.665, 2.811, 22.533], [0.947, 3.638, 22.968], [-1.616, 4.912, 22.997], [0.343, 5.618, 24.03], [-2.215, 6.913, 24.014]]}}], "notes_on_the_results": {"notes": ["the search could add or remove atoms at the chemical potentials given, as if from a reservoir, and the interface energy includes what that gained; had the two crystals been their only source, with pure elements left over, the same cells would give 5.33 J/m², or less if those elements reacted in turn"]}, "run_times": ["structure search with the learned potential PET-MAD (153 atoms): 1,055 s on 16 vCPUs (AMD EPYC).", "r²SCAN relaxation in our DFT code (153 atoms): 116 s on 16 vCPUs (Intel Xeon).", "r²SCAN single point in our DFT code (153 atoms): 525 s on 16 vCPUs (AMD EPYC)."]}